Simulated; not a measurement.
{"material": "amorphous In₀.₆Zn₀.₄O₁.₃ on GaN", "family": "amorphous insulators on GaN and silicon carbide", "design": {"channel": "GaN", "host": "In", "guest": "Zn", "share": 0.4, "nitrogen": 0}, "what": "one periodic stack of partly crystallised In₀.₆Zn₀.₄O₁.₃ and GaN(0001), with two interfaces", "formula": "Ga120In34Zn23H18N120O83", "method": "Quenched from the melt with the learned potential PET-MAD, and partly relaxed in r²SCAN with the channel's inner planes held. The barriers use this stack's line-up, HSE06 edges for the channel, and dielectric-dependent PBE0 edges for the vibrating glass. The channel is two mirrored halves, whose backs are capped with hydrogen and face each other across a gap.", "check_against_measurements": {"summary": "Barriers for holes were compared with 18 photoemission values from three groups, mostly of simple oxides on GaN. A change of insulator within one group's values was 0.63 eV off, against 1.03 eV for predicting no change, but among the metal oxides alone it was hardly better than predicting no change. Barriers for electrons failed the same check (1.6 eV off, no better than no change), and oxynitrides, the interface's own dipole and the other properties are unchecked.", "properties": {"barrier for holes": {"bar": "missed, with an error in a change of 0.63 eV, where 0.5 was allowed and predicting no change gives 1.03", "least_change_taken_as_resolved": "0.65 eV"}}, "failed": {"barrier for electrons": "an error in a change of 1.63 eV, against a bar of 0.50 and 1.60 for predicting no change"}}, "known_limit": "Against 12 measured cases on GaN and SiC, ten of this method's conduction edges were within about 0.8 eV, as often high as low. MgO's was about 3 eV too low, and that of an oxide of Al and Ti 1.5 eV too high. So a change in the barrier for electrons between insulators was no better than predicting none.", "caveats": ["By our own rule, a cell is partly crystallised if its cations' strongest Bragg peak is over half a perfect crystal's. Glassy ones have 0.15 to 0.4 of it, and some lie between.", "The hybrid's gaps of these glasses can miss those of real films by about 2 eV either way. Silica's is 9.9 eV against a measured 8.9 (Afanas'ev and Stesmans, 2000), and MgO's barriers on GaN are 2.3 eV for holes and 0.1 for electrons, against a measured 1.2 and 2.8 (Supardan and colleagues, 2019)."], "quench_ps": 13.8, "partly_crystallised": true, "strongest_bragg_peak_of_the_cations": 0.564, "barriers_ev": {"electrons": -1.326, "holes": 0.497}, "r2scan_gap_at_one_k_point_ev": 1.511, "largest_force_left_ev_angstrom": 0.096, "structure_from_learned_potential": {"lattice_angstrom": [[9.567, 5.524, 0.0], [-9.567, 5.524, 0.0], [0.0, 0.0, 47.242]], "sites_fractional": [["Ga", 0.0036, 0.4937, 0.5934], ["Ga", 0.1668, 0.8253, 0.5936], ["Ga", 0.0038, 0.9941, 0.5937], ["Ga", 0.1683, 0.3268, 0.5942], ["Ga", 0.334, 0.6612, 0.5944], ["Ga", 0.3333, 0.1598, 0.5927], ["Ga", 0.5026, 0.4967, 0.5933], ["Ga", 0.6689, 0.828, 0.5938], ["Ga", 0.5036, 0.9941, 0.593], ["Ga", 0.6676, 0.3286, 0.5926], ["Ga", 0.8339, 0.6609, 0.594], ["Ga", 0.834, 0.1605, 0.5935], ["N", 0.1686, 0.6611, 0.5801], ["N", 0.3344, 0.9928, 0.5804], ["N", 0.1679, 0.1617, 0.58], ["N", 0.334, 0.4948, 0.5807], ["N", 0.5013, 0.8267, 0.5802], ["N", 0.4999, 0.3286, 0.58], ["N", 0.6689, 0.6619, 0.5801], ["N", 0.8362, 0.9947, 0.5803], ["N", 0.6681, 0.1621, 0.5798], ["N", 0.8364, 0.4955, 0.5803], ["N", 0.001, 0.8265, 0.5803], ["N", 0.0018, 0.3266, 0.5803], ["Ga", 0.1671, 0.6661, 0.539], ["Ga", 0.3333, 0.9988, 0.539], ["Ga", 0.1665, 0.1662, 0.5389], ["Ga", 0.3332, 0.4994, 0.5392], ["Ga", 0.5001, 0.8321, 0.539], ["Ga", 0.4999, 0.3329, 0.5388], ["Ga", 0.6672, 0.6664, 0.5389], ["Ga", 0.8338, 0.9993, 0.5391], ["Ga", 0.667, 0.1661, 0.5387], ["Ga", 0.834, 0.4999, 0.539], ["Ga", 0.0001, 0.8324, 0.539], ["Ga", 0.0003, 0.3324, 0.539], ["N", 0.0, 0.5, 0.5254], ["N", 0.1667, 0.8333, 0.5254], ["N", 0.0, 0.0, 0.5254], ["N", 0.1667, 0.3333, 0.5254], ["N", 0.3333, 0.6667, 0.5254], ["N", 0.3333, 0.1667, 0.5254], ["N", 0.5, 0.5, 0.5254], ["N", 0.6667, 0.8333, 0.5254], ["N", 0.5, 0.0, 0.5254], ["N", 0.6667, 0.3333, 0.5254], ["N", 0.8333, 0.6667, 0.5254], ["N", 0.8333, 0.1667, 0.5254], ["Ga", 0.0, 0.5, 0.484], ["Ga", 0.1667, 0.8333, 0.484], ["Ga", 0.0, 0.0, 0.484], ["Ga", 0.1667, 0.3333, 0.484], ["Ga", 0.3333, 0.6667, 0.484], ["Ga", 0.3333, 0.1667, 0.484], ["Ga", 0.5, 0.5, 0.484], ["Ga", 0.6667, 0.8333, 0.484], ["Ga", 0.5, 0.0, 0.484], ["Ga", 0.6667, 0.3333, 0.484], ["Ga", 0.8333, 0.6667, 0.484], ["Ga", 0.8333, 0.1667, 0.484], ["N", 0.1667, 0.6667, 0.4704], ["N", 0.3333, 1.0, 0.4704], ["N", 0.1667, 0.1667, 0.4704], ["N", 0.3333, 0.5, 0.4704], ["N", 0.5, 0.8333, 0.4704], ["N", 0.5, 0.3333, 0.4704], ["N", 0.6667, 0.6667, 0.4704], ["N", 0.8333, 1.0, 0.4704], ["N", 0.6667, 0.1667, 0.4704], ["N", 0.8333, 0.5, 0.4704], ["N", 0.0, 0.8333, 0.4704], ["N", 1.0, 0.3333, 0.4704], ["Ga", 0.1667, 0.6667, 0.429], ["Ga", 0.3333, 1.0, 0.429], ["Ga", 0.1667, 0.1667, 0.429], ["Ga", 0.3333, 0.5, 0.429], ["Ga", 0.5, 0.8333, 0.429], ["Ga", 0.5, 0.3333, 0.429], ["Ga", 0.6667, 0.6667, 0.429], ["Ga", 0.8333, 1.0, 0.429], ["Ga", 0.6667, 0.1667, 0.429], ["Ga", 0.8333, 0.5, 0.429], ["Ga", 0.0, 0.8333, 0.429], ["Ga", 1.0, 0.3333, 0.429], ["N", 0.0, 0.5, 0.4154], ["N", 0.1667, 0.8333, 0.4154], ["N", 0.0, 0.0, 0.4154], ["N", 0.1667, 0.3333, 0.4154], ["N", 0.3333, 0.6667, 0.4154], ["N", 0.3333, 0.1667, 0.4154], ["N", 0.5, 0.5, 0.4154], ["N", 0.6667, 0.8333, 0.4154], ["N", 0.5, 0.0, 0.4154], ["N", 0.6667, 0.3333, 0.4154], ["N", 0.8333, 0.6667, 0.4154], ["N", 0.8333, 0.1667, 0.4154], ["Ga", 0.0, 0.5, 0.374], ["Ga", 0.1667, 0.8333, 0.374], ["Ga", 0.0, 0.0, 0.374], ["Ga", 0.1667, 0.3333, 0.374], ["Ga", 0.3333, 0.6667, 0.374], ["Ga", 0.3333, 0.1667, 0.374], ["Ga", 0.5, 0.5, 0.374], ["Ga", 0.6667, 0.8333, 0.374], ["Ga", 0.5, 0.0, 0.374], ["Ga", 0.6667, 0.3333, 0.374], ["Ga", 0.8333, 0.6667, 0.374], ["Ga", 0.8333, 0.1667, 0.374], ["N", 0.1667, 0.6667, 0.3605], ["N", 0.3333, 1.0, 0.3605], ["N", 0.1667, 0.1667, 0.3605], ["N", 0.3333, 0.5, 0.3605], ["N", 0.5, 0.8333, 0.3605], ["N", 0.5, 0.3333, 0.3605], ["N", 0.6667, 0.6667, 0.3605], ["N", 0.8333, 1.0, 0.3605], ["N", 0.6667, 0.1667, 0.3605], ["N", 0.8333, 0.5, 0.3605], ["N", 0.0, 0.8333, 0.3605], ["N", 1.0, 0.3333, 0.3605], ["H", 0.3333, 1.0, 0.3389], ["H", 0.1667, 0.1667, 0.3389], ["H", 0.3333, 0.5, 0.3389], ["H", 0.5, 0.8333, 0.3389], ["H", 0.6667, 0.6667, 0.3389], ["H", 0.6667, 0.1667, 0.3389], ["H", 0.8333, 0.5, 0.3389], ["H", 0.0, 0.8333, 0.3389], ["H", 1.0, 0.3333, 0.3389], ["Ga", 0.002, 0.508, 0.9981], ["Ga", 0.1694, 0.8391, 0.9995], ["Ga", 0.0014, 0.0076, 0.9995], ["Ga", 0.1673, 0.3399, 0.9988], ["Ga", 0.3353, 0.6703, 0.9981], ["Ga", 0.3334, 0.1717, 0.9991], ["Ga", 0.4999, 0.5049, 0.0006], ["Ga", 0.669, 0.8354, 0.0002], ["Ga", 0.4982, 0.0055, 0.0007], ["Ga", 0.6682, 0.3373, 0.9992], ["Ga", 0.8345, 0.6706, 0.0005], ["Ga", 0.8386, 0.1766, 0.0007], ["N", 0.1693, 0.6724, 0.0126], ["N", 0.3327, 0.0058, 0.0136], ["N", 0.1684, 0.1736, 0.0131], ["N", 0.3332, 0.5043, 0.0134], ["N", 0.5008, 0.8371, 0.0129], ["N", 0.5004, 0.337, 0.0132], ["N", 0.6677, 0.6698, 0.014], ["N", 0.8342, 0.0052, 0.0135], ["N", 0.6676, 0.1709, 0.0137], ["N", 0.8353, 0.5041, 0.0134], ["N", 0.0022, 0.8394, 0.0131], ["N", 0.0037, 0.343, 0.0134], ["Ga", 0.1671, 0.6671, 0.0541], ["Ga", 0.3331, 0.0009, 0.0548], ["Ga", 0.1672, 0.1679, 0.0544], ["Ga", 0.333, 0.5005, 0.0545], ["Ga", 0.4997, 0.8333, 0.0544], ["Ga", 0.5002, 0.3335, 0.0545], ["Ga", 0.6669, 0.667, 0.0551], ["Ga", 0.8336, 0.0007, 0.0547], ["Ga", 0.667, 0.1675, 0.0548], ["Ga", 0.8339, 0.5002, 0.0545], ["Ga", 0.0005, 0.8342, 0.0545], ["Ga", 0.001, 0.3351, 0.0546], ["N", 0.0, 0.5, 0.0685], ["N", 0.1667, 0.8333, 0.0685], ["N", 0.0, 0.0, 0.0685], ["N", 0.1667, 0.3333, 0.0685], ["N", 0.3333, 0.6667, 0.0685], ["N", 0.3333, 0.1667, 0.0685], ["N", 0.5, 0.5, 0.0685], ["N", 0.6667, 0.8333, 0.0685], ["N", 0.5, 0.0, 0.0685], ["N", 0.6667, 0.3333, 0.0685], ["N", 0.8333, 0.6667, 0.0685], ["N", 0.8333, 0.1667, 0.0685], ["Ga", 0.0, 0.5, 0.11], ["Ga", 0.1667, 0.8333, 0.11], ["Ga", 0.0, 0.0, 0.11], ["Ga", 0.1667, 0.3333, 0.11], ["Ga", 0.3333, 0.6667, 0.11], ["Ga", 0.3333, 0.1667, 0.11], ["Ga", 0.5, 0.5, 0.11], ["Ga", 0.6667, 0.8333, 0.11], ["Ga", 0.5, 0.0, 0.11], ["Ga", 0.6667, 0.3333, 0.11], ["Ga", 0.8333, 0.6667, 0.11], ["Ga", 0.8333, 0.1667, 0.11], ["N", 0.1667, 0.6667, 0.1235], ["N", 0.3333, 1.0, 0.1235], ["N", 0.1667, 0.1667, 0.1235], ["N", 0.3333, 0.5, 0.1235], ["N", 0.5, 0.8333, 0.1235], ["N", 0.5, 0.3333, 0.1235], ["N", 0.6667, 0.6667, 0.1235], ["N", 0.8333, 1.0, 0.1235], ["N", 0.6667, 0.1667, 0.1235], ["N", 0.8333, 0.5, 0.1235], ["N", 0.0, 0.8333, 0.1235], ["N", 1.0, 0.3333, 0.1235], ["Ga", 0.1667, 0.6667, 0.1649], ["Ga", 0.3333, 1.0, 0.1649], ["Ga", 0.1667, 0.1667, 0.1649], ["Ga", 0.3333, 0.5, 0.1649], ["Ga", 0.5, 0.8333, 0.1649], ["Ga", 0.5, 0.3333, 0.1649], ["Ga", 0.6667, 0.6667, 0.1649], ["Ga", 0.8333, 1.0, 0.1649], ["Ga", 0.6667, 0.1667, 0.1649], ["Ga", 0.8333, 0.5, 0.1649], ["Ga", 0.0, 0.8333, 0.1649], ["Ga", 1.0, 0.3333, 0.1649], ["N", 0.0, 0.5, 0.1785], ["N", 0.1667, 0.8333, 0.1785], ["N", 0.0, 0.0, 0.1785], ["N", 0.1667, 0.3333, 0.1785], ["N", 0.3333, 0.6667, 0.1785], ["N", 0.3333, 0.1667, 0.1785], ["N", 0.5, 0.5, 0.1785], ["N", 0.6667, 0.8333, 0.1785], ["N", 0.5, 0.0, 0.1785], ["N", 0.6667, 0.3333, 0.1785], ["N", 0.8333, 0.6667, 0.1785], ["N", 0.8333, 0.1667, 0.1785], ["Ga", 0.0, 0.5, 0.2199], ["Ga", 0.1667, 0.8333, 0.2199], ["Ga", 0.0, 0.0, 0.2199], ["Ga", 0.1667, 0.3333, 0.2199], ["Ga", 0.3333, 0.6667, 0.2199], ["Ga", 0.3333, 0.1667, 0.2199], ["Ga", 0.5, 0.5, 0.2199], ["Ga", 0.6667, 0.8333, 0.2199], ["Ga", 0.5, 0.0, 0.2199], ["Ga", 0.6667, 0.3333, 0.2199], ["Ga", 0.8333, 0.6667, 0.2199], ["Ga", 0.8333, 0.1667, 0.2199], ["N", 0.1667, 0.6667, 0.2335], ["N", 0.3333, 1.0, 0.2335], ["N", 0.1667, 0.1667, 0.2335], ["N", 0.3333, 0.5, 0.2335], ["N", 0.5, 0.8333, 0.2335], ["N", 0.5, 0.3333, 0.2335], ["N", 0.6667, 0.6667, 0.2335], ["N", 0.8333, 1.0, 0.2335], ["N", 0.6667, 0.1667, 0.2335], ["N", 0.8333, 0.5, 0.2335], ["N", 0.0, 0.8333, 0.2335], ["N", 1.0, 0.3333, 0.2335], ["H", 0.3333, 1.0, 0.255], ["H", 0.1667, 0.1667, 0.255], ["H", 0.3333, 0.5, 0.255], ["H", 0.5, 0.8333, 0.255], ["H", 0.6667, 0.6667, 0.255], ["H", 0.6667, 0.1667, 0.255], ["H", 0.8333, 0.5, 0.255], ["H", 0.0, 0.8333, 0.255], ["H", 1.0, 0.3333, 0.255], ["Zn", 0.3898, 0.5483, 0.8701], ["O", 0.5458, 0.1734, 0.7885], ["O", 0.1791, 0.767, 0.744], ["O", 0.2282, 0.3771, 0.8554], ["O", 0.1652, 0.3179, 0.7535], ["O", 0.0142, 0.985, 0.6326], ["O", 0.1698, 0.0129, 0.9117], ["In", 0.0012, 0.8107, 0.6605], ["O", 0.0299, 0.6733, 0.8014], ["O", 0.9871, 0.1304, 0.6791], ["Zn", 0.9891, 0.3464, 0.9388], ["O", 0.3731, 0.837, 0.798], ["In", 0.2105, 0.6839, 0.8275], ["Zn", 0.3701, 0.0297, 0.8505], ["O", 0.0209, 0.1942, 0.8041], ["O", 0.8264, 0.1488, 0.6326], ["In", 0.8525, 0.0044, 0.8253], ["O", 0.3358, 0.1238, 0.7331], ["O", 0.6767, 0.0328, 0.9048], ["O", 0.6586, 0.9669, 0.6887], ["O", 0.5532, 0.7025, 0.7862], ["In", 0.7025, 0.3744, 0.7702], ["In", 0.0352, 0.3702, 0.7818], ["In", 0.3768, 0.1933, 0.7745], ["O", 0.6748, 0.8247, 0.6327], ["Zn", 0.8429, 0.9859, 0.6512], ["In", 0.351, 0.0202, 0.9328], ["O", 0.6729, 0.2781, 0.729], ["In", 0.0416, 0.0972, 0.7665], ["Zn", 0.6295, 0.1022, 0.711], ["In", 0.6704, 0.22, 0.8887], ["O", 0.865, 0.172, 0.8547], ["O", 0.8744, 0.8529, 0.9029], ["O", 0.4976, 0.0127, 0.9615], ["O", 0.8536, 0.3715, 0.9077], ["O", 0.3406, 0.3575, 0.9143], ["O", 0.1438, 0.5061, 0.908], ["Zn", 0.8249, 0.9521, 0.7078], ["In", 0.5018, 0.8527, 0.8837], ["Zn", 0.4135, 0.3099, 0.8813], ["Zn", 0.5363, 0.3923, 0.8277], ["In", 0.7043, 0.6743, 0.8786], ["Zn", 0.3306, 0.5054, 0.9389], ["In", 0.1918, 0.6872, 0.9343], ["O", 0.6631, 0.4919, 0.6897], ["O", 0.8341, 0.6772, 0.9613], ["O", 0.0083, 0.4593, 0.7417], ["O", 0.0327, 0.714, 0.9095], ["In", 0.0378, 0.8602, 0.8147], ["Zn", 0.2896, 0.7097, 0.7662], ["In", 0.85, 0.0202, 0.8883], ["In", 0.9931, 0.3048, 0.6592], ["O", 0.0337, 0.5197, 0.8512], ["In", 0.8591, 0.5208, 0.8295], ["O", 0.334, 0.1501, 0.6319], ["O", 0.3921, 0.7108, 0.8492], ["O", 0.1713, 0.3176, 0.6337], ["O", 0.3585, 0.3161, 0.6782], ["Zn", 0.8404, 0.4815, 0.6504], ["In", 0.9962, 0.8449, 0.9399], ["Zn", 0.6709, 0.1678, 0.6533], ["In", 0.34, 0.4851, 0.6588], ["O", 0.1925, 0.8643, 0.8451], ["O", 0.3469, 0.6093, 0.7383], ["O", 0.3346, 0.6561, 0.6337], ["O", 0.8248, 0.5638, 0.7443], ["O", 0.371, 0.2014, 0.8465], ["In", 0.16, 0.1821, 0.9343], ["O", 0.3314, 0.6595, 0.9591], ["In", 0.0561, 0.8692, 0.8782], ["O", 0.3701, 0.3451, 0.8002], ["O", 0.4986, 0.666, 0.6782], ["Zn", 0.7293, 0.8319, 0.7679], ["Zn", 0.6727, 0.5869, 0.7292], ["O", 0.6996, 0.3339, 0.8501], ["In", 0.1714, 0.648, 0.6613], ["O", 0.4899, 0.2055, 0.9063], ["O", 0.828, 0.3218, 0.677], ["Zn", 0.9872, 0.5479, 0.89], ["In", 0.5148, 0.3606, 0.9383], ["In", 0.862, 0.4564, 0.7113], ["O", 0.3441, 0.858, 0.9079], ["O", 0.8323, 0.6491, 0.6335], ["O", 0.5233, 0.6838, 0.8999], ["O", 0.5145, 0.9898, 0.6323], ["O", 0.861, 0.0207, 0.745], ["O", 0.0366, 0.0122, 0.8467], ["In", 0.6712, 0.6526, 0.6616], ["In", 0.3484, 0.9878, 0.655], ["O", 0.6756, 0.9991, 0.8033], ["Zn", 0.5211, 0.8329, 0.6545], ["O", 0.5089, 0.4944, 0.6328], ["O", 0.533, 0.4949, 0.8602], ["O", 0.8472, 0.3472, 0.7972], ["O", 0.5111, 0.149, 0.6803], ["In", 0.05, 0.3489, 0.8747], ["O", 0.5121, 0.4144, 0.7479], ["O", 0.4903, 0.9467, 0.7364], ["O", 0.0125, 0.0172, 0.9606], ["O", 0.6929, 0.4914, 0.8031], ["O", 0.6655, 0.3279, 0.6318], ["O", 0.1685, 0.8138, 0.6332], ["O", 0.497, 0.516, 0.9615], ["O", 0.1667, 0.4708, 0.6827], ["O", 0.1824, 0.9719, 0.6817], ["O", 0.337, 0.1778, 0.9593], ["In", 0.6724, 0.0117, 0.9478], ["O", 0.1604, 0.3445, 0.9593], ["O", 0.3383, 0.824, 0.6831], ["O", 0.842, 0.8331, 0.6786], ["Zn", 0.5009, 0.3197, 0.6495], ["O", 0.2197, 0.5473, 0.7937], ["O", 0.1777, 0.8483, 0.9597], ["O", 0.6856, 0.5432, 0.9154], ["O", 0.178, 0.0535, 0.7905], ["In", 0.4931, 0.2961, 0.7101], ["Zn", 0.5236, 0.9913, 0.7771], ["In", 0.7016, 0.177, 0.8256], ["O", 0.8907, 0.8929, 0.7928], ["In", 0.1979, 0.2129, 0.829], ["In", 0.5053, 0.779, 0.7156], ["Zn", 0.1675, 0.4497, 0.7244], ["O", 0.0012, 0.5198, 0.9585], ["O", 0.0105, 0.4843, 0.6324], ["In", 0.1695, 0.1442, 0.6623], ["Zn", 0.008, 0.6421, 0.7607], ["O", 0.0099, 0.1979, 0.9073], ["O", 0.6755, 0.758, 0.729], ["Zn", 0.5217, 0.7967, 0.817], ["Zn", 0.8252, 0.5047, 0.9401], ["O", 0.5435, 0.0421, 0.8576], ["O", 0.8446, 0.1875, 0.9617], ["O", 0.9847, 0.6253, 0.6799], ["O", 0.6705, 0.3503, 0.9607], ["In", 0.292, 0.9288, 0.7185], ["O", 0.6762, 0.8372, 0.9607], ["In", 0.3935, 0.5055, 0.7728], ["O", 0.7123, 0.8665, 0.8571], ["O", 0.8867, 0.704, 0.852], ["Zn", 0.6578, 0.6745, 0.9411]]}, "structure_after_r2scan": {"lattice_angstrom": [[9.567, 5.524, 0.0], [-9.567, 5.524, 0.0], [0.0, 0.0, 47.242]], "sites_fractional": [["Ga", 0.0013, 0.4949, 0.5936], ["Ga", 0.1644, 0.8265, 0.5939], ["Ga", 0.0015, 0.9954, 0.594], ["Ga", 0.1658, 0.328, 0.5944], ["Ga", 0.3316, 0.6626, 0.5946], ["Ga", 0.331, 0.1612, 0.5931], ["Ga", 0.5002, 0.4977, 0.5937], ["Ga", 0.667, 0.8293, 0.5939], ["Ga", 0.5013, 0.9956, 0.5934], ["Ga", 0.6651, 0.3298, 0.593], ["Ga", 0.8317, 0.6621, 0.5942], ["Ga", 0.8314, 0.1616, 0.5938], ["N", 0.1664, 0.6625, 0.5802], ["N", 0.3325, 0.9943, 0.5807], ["N", 0.1659, 0.163, 0.5802], ["N", 0.3321, 0.4961, 0.5809], ["N", 0.4993, 0.8282, 0.5805], ["N", 0.4979, 0.3298, 0.5802], ["N", 0.6666, 0.6629, 0.5803], ["N", 0.8343, 0.9962, 0.5805], ["N", 0.666, 0.1633, 0.5801], ["N", 0.8341, 0.4967, 0.5805], ["N", 0.999, 0.8279, 0.5805], ["N", 0.9996, 0.3278, 0.5805], ["Ga", 0.1669, 0.6663, 0.539], ["Ga", 0.3333, 0.9991, 0.5391], ["Ga", 0.1664, 0.1665, 0.5389], ["Ga", 0.3331, 0.4996, 0.5393], ["Ga", 0.4999, 0.8324, 0.5391], ["Ga", 0.4997, 0.3331, 0.5389], ["Ga", 0.6669, 0.6664, 0.539], ["Ga", 0.8336, 0.9996, 0.5392], ["Ga", 0.6668, 0.1663, 0.5388], ["Ga", 0.8338, 0.5, 0.5391], ["Ga", 0.9998, 0.8326, 0.5391], ["Ga", 0.0001, 0.3325, 0.5391], ["N", 0.0, 0.5, 0.5254], ["N", 0.1667, 0.8333, 0.5254], ["N", 0.0, 0.0, 0.5254], ["N", 0.1667, 0.3333, 0.5254], ["N", 0.3333, 0.6667, 0.5254], ["N", 0.3333, 0.1667, 0.5254], ["N", 0.5, 0.5, 0.5254], ["N", 0.6667, 0.8333, 0.5254], ["N", 0.5, 0.0, 0.5254], ["N", 0.6667, 0.3333, 0.5254], ["N", 0.8333, 0.6667, 0.5254], ["N", 0.8333, 0.1667, 0.5254], ["Ga", 0.0, 0.5, 0.484], ["Ga", 0.1667, 0.8333, 0.484], ["Ga", 0.0, 0.0, 0.484], ["Ga", 0.1667, 0.3333, 0.484], ["Ga", 0.3333, 0.6667, 0.484], ["Ga", 0.3333, 0.1667, 0.484], ["Ga", 0.5, 0.5, 0.484], ["Ga", 0.6667, 0.8333, 0.484], ["Ga", 0.5, 0.0, 0.484], ["Ga", 0.6667, 0.3333, 0.484], ["Ga", 0.8333, 0.6667, 0.484], ["Ga", 0.8333, 0.1667, 0.484], ["N", 0.1667, 0.6667, 0.4704], ["N", 0.3333, 1.0, 0.4704], ["N", 0.1667, 0.1667, 0.4704], ["N", 0.3333, 0.5, 0.4704], ["N", 0.5, 0.8333, 0.4704], ["N", 0.5, 0.3333, 0.4704], ["N", 0.6667, 0.6667, 0.4704], ["N", 0.8333, 1.0, 0.4704], ["N", 0.6667, 0.1667, 0.4704], ["N", 0.8333, 0.5, 0.4704], ["N", 0.0, 0.8333, 0.4704], ["N", 1.0, 0.3333, 0.4704], ["Ga", 0.1667, 0.6667, 0.429], ["Ga", 0.3333, 1.0, 0.429], ["Ga", 0.1667, 0.1667, 0.429], ["Ga", 0.3333, 0.5, 0.429], ["Ga", 0.5, 0.8333, 0.429], ["Ga", 0.5, 0.3333, 0.429], ["Ga", 0.6667, 0.6667, 0.429], ["Ga", 0.8333, 1.0, 0.429], ["Ga", 0.6667, 0.1667, 0.429], ["Ga", 0.8333, 0.5, 0.429], ["Ga", 0.0, 0.8333, 0.429], ["Ga", 1.0, 0.3333, 0.429], ["N", 0.0, 0.5, 0.4154], ["N", 0.1667, 0.8333, 0.4154], ["N", 0.0, 0.0, 0.4154], ["N", 0.1667, 0.3333, 0.4154], ["N", 0.3333, 0.6667, 0.4154], ["N", 0.3333, 0.1667, 0.4154], ["N", 0.5, 0.5, 0.4154], ["N", 0.6667, 0.8333, 0.4154], ["N", 0.5, 0.0, 0.4154], ["N", 0.6667, 0.3333, 0.4154], ["N", 0.8333, 0.6667, 0.4154], ["N", 0.8333, 0.1667, 0.4154], ["Ga", 0.0, 0.5, 0.374], ["Ga", 0.1667, 0.8333, 0.374], ["Ga", 0.0, 0.0, 0.374], ["Ga", 0.1667, 0.3333, 0.374], ["Ga", 0.3333, 0.6667, 0.374], ["Ga", 0.3333, 0.1667, 0.374], ["Ga", 0.5, 0.5, 0.374], ["Ga", 0.6667, 0.8333, 0.374], ["Ga", 0.5, 0.0, 0.374], ["Ga", 0.6667, 0.3333, 0.374], ["Ga", 0.8333, 0.6667, 0.374], ["Ga", 0.8333, 0.1667, 0.374], ["N", 0.1667, 0.6667, 0.3605], ["N", 0.3333, 1.0, 0.3605], ["N", 0.1667, 0.1667, 0.3605], ["N", 0.3333, 0.5, 0.3605], ["N", 0.5, 0.8333, 0.3605], ["N", 0.5, 0.3333, 0.3605], ["N", 0.6667, 0.6667, 0.3605], ["N", 0.8333, 1.0, 0.3605], ["N", 0.6667, 0.1667, 0.3605], ["N", 0.8333, 0.5, 0.3605], ["N", 0.0, 0.8333, 0.3605], ["N", 1.0, 0.3333, 0.3605], ["H", 0.3333, 1.0, 0.3389], ["H", 0.1667, 0.1667, 0.3389], ["H", 0.3333, 0.5, 0.3389], ["H", 0.5, 0.8333, 0.3389], ["H", 0.6667, 0.6667, 0.3389], ["H", 0.6667, 0.1667, 0.3389], ["H", 0.8333, 0.5, 0.3389], ["H", 0.0, 0.8333, 0.3389], ["H", 1.0, 0.3333, 0.3389], ["Ga", 0.0002, 0.5065, 0.9985], ["Ga", 0.1678, 0.8379, 0.9998], ["Ga", 0.0004, 0.007, 0.0002], ["Ga", 0.1659, 0.3391, 0.9988], ["Ga", 0.3333, 0.6689, 0.9982], ["Ga", 0.332, 0.1708, 0.9994], ["Ga", 0.4978, 0.5035, 0.001], ["Ga", 0.6673, 0.8346, 0.0008], ["Ga", 0.4964, 0.0045, 0.0009], ["Ga", 0.6667, 0.3366, 0.9996], ["Ga", 0.8335, 0.6697, 0.0014], ["Ga", 0.8366, 0.1749, 0.0008], ["N", 0.1678, 0.6712, 0.0128], ["N", 0.3311, 0.0048, 0.0137], ["N", 0.1676, 0.1734, 0.0132], ["N", 0.3316, 0.5036, 0.0135], ["N", 0.4991, 0.8362, 0.0129], ["N", 0.4988, 0.3359, 0.0133], ["N", 0.6662, 0.6688, 0.0142], ["N", 0.8331, 0.0044, 0.0137], ["N", 0.6662, 0.1701, 0.0137], ["N", 0.8341, 0.5029, 0.0136], ["N", 0.0013, 0.8387, 0.0134], ["N", 0.0022, 0.3415, 0.0134], ["Ga", 0.1669, 0.6669, 0.0542], ["Ga", 0.3328, 0.0007, 0.0549], ["Ga", 0.1671, 0.168, 0.0545], ["Ga", 0.3326, 0.5004, 0.0546], ["Ga", 0.4994, 0.8332, 0.0545], ["Ga", 0.4999, 0.3334, 0.0546], ["Ga", 0.6666, 0.6668, 0.0552], ["Ga", 0.8335, 0.0006, 0.0549], ["Ga", 0.6667, 0.1673, 0.0548], ["Ga", 0.8338, 0.5, 0.0547], ["Ga", 0.0006, 0.8343, 0.0547], ["Ga", 0.0009, 0.335, 0.0546], ["N", 0.0, 0.5, 0.0685], ["N", 0.1667, 0.8333, 0.0685], ["N", 0.0, 0.0, 0.0685], ["N", 0.1667, 0.3333, 0.0685], ["N", 0.3333, 0.6667, 0.0685], ["N", 0.3333, 0.1667, 0.0685], ["N", 0.5, 0.5, 0.0685], ["N", 0.6667, 0.8333, 0.0685], ["N", 0.5, 0.0, 0.0685], ["N", 0.6667, 0.3333, 0.0685], ["N", 0.8333, 0.6667, 0.0685], ["N", 0.8333, 0.1667, 0.0685], ["Ga", 0.0, 0.5, 0.11], ["Ga", 0.1667, 0.8333, 0.11], ["Ga", 0.0, 0.0, 0.11], ["Ga", 0.1667, 0.3333, 0.11], ["Ga", 0.3333, 0.6667, 0.11], ["Ga", 0.3333, 0.1667, 0.11], ["Ga", 0.5, 0.5, 0.11], ["Ga", 0.6667, 0.8333, 0.11], ["Ga", 0.5, 0.0, 0.11], ["Ga", 0.6667, 0.3333, 0.11], ["Ga", 0.8333, 0.6667, 0.11], ["Ga", 0.8333, 0.1667, 0.11], ["N", 0.1667, 0.6667, 0.1235], ["N", 0.3333, 1.0, 0.1235], ["N", 0.1667, 0.1667, 0.1235], ["N", 0.3333, 0.5, 0.1235], ["N", 0.5, 0.8333, 0.1235], ["N", 0.5, 0.3333, 0.1235], ["N", 0.6667, 0.6667, 0.1235], ["N", 0.8333, 1.0, 0.1235], ["N", 0.6667, 0.1667, 0.1235], ["N", 0.8333, 0.5, 0.1235], ["N", 0.0, 0.8333, 0.1235], ["N", 1.0, 0.3333, 0.1235], ["Ga", 0.1667, 0.6667, 0.1649], ["Ga", 0.3333, 1.0, 0.1649], ["Ga", 0.1667, 0.1667, 0.1649], ["Ga", 0.3333, 0.5, 0.1649], ["Ga", 0.5, 0.8333, 0.1649], ["Ga", 0.5, 0.3333, 0.1649], ["Ga", 0.6667, 0.6667, 0.1649], ["Ga", 0.8333, 1.0, 0.1649], ["Ga", 0.6667, 0.1667, 0.1649], ["Ga", 0.8333, 0.5, 0.1649], ["Ga", 0.0, 0.8333, 0.1649], ["Ga", 1.0, 0.3333, 0.1649], ["N", 0.0, 0.5, 0.1785], ["N", 0.1667, 0.8333, 0.1785], ["N", 0.0, 0.0, 0.1785], ["N", 0.1667, 0.3333, 0.1785], ["N", 0.3333, 0.6667, 0.1785], ["N", 0.3333, 0.1667, 0.1785], ["N", 0.5, 0.5, 0.1785], ["N", 0.6667, 0.8333, 0.1785], ["N", 0.5, 0.0, 0.1785], ["N", 0.6667, 0.3333, 0.1785], ["N", 0.8333, 0.6667, 0.1785], ["N", 0.8333, 0.1667, 0.1785], ["Ga", 0.0, 0.5, 0.2199], ["Ga", 0.1667, 0.8333, 0.2199], ["Ga", 0.0, 0.0, 0.2199], ["Ga", 0.1667, 0.3333, 0.2199], ["Ga", 0.3333, 0.6667, 0.2199], ["Ga", 0.3333, 0.1667, 0.2199], ["Ga", 0.5, 0.5, 0.2199], ["Ga", 0.6667, 0.8333, 0.2199], ["Ga", 0.5, 0.0, 0.2199], ["Ga", 0.6667, 0.3333, 0.2199], ["Ga", 0.8333, 0.6667, 0.2199], ["Ga", 0.8333, 0.1667, 0.2199], ["N", 0.1667, 0.6667, 0.2335], ["N", 0.3333, 1.0, 0.2335], ["N", 0.1667, 0.1667, 0.2335], ["N", 0.3333, 0.5, 0.2335], ["N", 0.5, 0.8333, 0.2335], ["N", 0.5, 0.3333, 0.2335], ["N", 0.6667, 0.6667, 0.2335], ["N", 0.8333, 1.0, 0.2335], ["N", 0.6667, 0.1667, 0.2335], ["N", 0.8333, 0.5, 0.2335], ["N", 0.0, 0.8333, 0.2335], ["N", 1.0, 0.3333, 0.2335], ["H", 0.3333, 1.0, 0.255], ["H", 0.1667, 0.1667, 0.255], ["H", 0.3333, 0.5, 0.255], ["H", 0.5, 0.8333, 0.255], ["H", 0.6667, 0.6667, 0.255], ["H", 0.6667, 0.1667, 0.255], ["H", 0.8333, 0.5, 0.255], ["H", 0.0, 0.8333, 0.255], ["H", 1.0, 0.3333, 0.255], ["Zn", 0.3682, 0.5412, 0.8703], ["O", 0.5273, 0.1738, 0.7889], ["O", 0.1606, 0.7764, 0.7456], ["O", 0.2064, 0.3718, 0.8559], ["O", 0.1475, 0.3203, 0.754], ["O", 0.008, 0.9872, 0.6331], ["O", 0.1595, 0.0081, 0.9118], ["In", 0.9936, 0.8139, 0.6606], ["O", 0.0098, 0.6731, 0.8019], ["O", 0.9804, 0.1339, 0.6793], ["Zn", 0.9842, 0.343, 0.9391], ["O", 0.3532, 0.8372, 0.7984], ["In", 0.1915, 0.6832, 0.8277], ["Zn", 0.3536, 0.0266, 0.8498], ["O", 0.0008, 0.1944, 0.8047], ["O", 0.8209, 0.1514, 0.6331], ["In", 0.8311, 0.005, 0.8258], ["O", 0.3249, 0.1254, 0.7335], ["O", 0.6646, 0.0257, 0.9048], ["O", 0.6464, 0.9706, 0.689], ["O", 0.5347, 0.6987, 0.787], ["In", 0.6835, 0.3771, 0.7702], ["In", 0.0157, 0.3706, 0.7817], ["In", 0.3575, 0.1939, 0.7749], ["O", 0.6708, 0.8271, 0.633], ["Zn", 0.8378, 0.9892, 0.6515], ["In", 0.3439, 0.017, 0.9329], ["O", 0.6596, 0.2801, 0.7295], ["In", 0.023, 0.0984, 0.7671], ["Zn", 0.617, 0.1049, 0.7114], ["In", 0.6625, 0.2131, 0.8881], ["O", 0.8426, 0.1697, 0.8558], ["O", 0.8583, 0.8466, 0.9042], ["O", 0.4923, 0.0108, 0.9617], ["O", 0.8476, 0.3637, 0.907], ["O", 0.3349, 0.3527, 0.9145], ["O", 0.1359, 0.5033, 0.908], ["Zn", 0.8091, 0.9511, 0.708], ["In", 0.4897, 0.8488, 0.883], ["Zn", 0.4066, 0.3044, 0.8815], ["Zn", 0.5154, 0.3938, 0.8274], ["In", 0.6847, 0.6687, 0.8795], ["Zn", 0.3306, 0.5076, 0.9379], ["In", 0.1847, 0.683, 0.9342], ["O", 0.653, 0.4942, 0.6903], ["O", 0.8319, 0.6759, 0.9623], ["O", 0.9918, 0.464, 0.7419], ["O", 0.0214, 0.7096, 0.9103], ["In", 0.0167, 0.8591, 0.8153], ["Zn", 0.2679, 0.7104, 0.7664], ["In", 0.8404, 0.0158, 0.8883], ["In", 0.9861, 0.3079, 0.6595], ["O", 0.0171, 0.5192, 0.8514], ["In", 0.8411, 0.5186, 0.83], ["O", 0.3281, 0.1529, 0.6325], ["O", 0.3726, 0.7068, 0.8492], ["O", 0.165, 0.3206, 0.6341], ["O", 0.3493, 0.3193, 0.6788], ["Zn", 0.835, 0.4845, 0.6501], ["In", 0.9912, 0.8437, 0.9405], ["Zn", 0.6648, 0.1697, 0.6539], ["In", 0.3331, 0.4882, 0.6588], ["O", 0.1732, 0.8627, 0.8455], ["O", 0.3293, 0.6132, 0.7385], ["O", 0.3285, 0.6592, 0.634], ["O", 0.8071, 0.5669, 0.7443], ["O", 0.3533, 0.1986, 0.8462], ["In", 0.1543, 0.1807, 0.9341], ["O", 0.3247, 0.6566, 0.9592], ["In", 0.038, 0.8632, 0.8788], ["O", 0.3497, 0.3463, 0.8003], ["O", 0.4913, 0.6686, 0.6784], ["Zn", 0.7094, 0.833, 0.7684], ["Zn", 0.6558, 0.5912, 0.7291], ["O", 0.685, 0.3329, 0.8509], ["In", 0.1632, 0.6504, 0.6611], ["O", 0.4845, 0.2019, 0.9066], ["O", 0.8208, 0.3249, 0.6775], ["Zn", 0.972, 0.5452, 0.8901], ["In", 0.51, 0.3578, 0.9383], ["In", 0.8458, 0.4601, 0.711], ["O", 0.3351, 0.8542, 0.9082], ["O", 0.8266, 0.6524, 0.6338], ["O", 0.5007, 0.6746, 0.9], ["O", 0.5083, 0.9921, 0.633], ["O", 0.8451, 0.0228, 0.7449], ["O", 0.0152, 0.0106, 0.8479], ["In", 0.6642, 0.6553, 0.6615], ["In", 0.3416, 0.99, 0.6554], ["O", 0.6546, 0.9966, 0.8034], ["Zn", 0.5159, 0.835, 0.654], ["O", 0.5031, 0.4958, 0.6333], ["O", 0.5146, 0.4899, 0.8609], ["O", 0.8276, 0.3469, 0.797], ["O", 0.5023, 0.1541, 0.6803], ["In", 0.0293, 0.3446, 0.8754], ["O", 0.4976, 0.4158, 0.7483], ["O", 0.4741, 0.9485, 0.7364], ["O", 0.0113, 0.0169, 0.9613], ["O", 0.6754, 0.4905, 0.8038], ["O", 0.6604, 0.33, 0.6322], ["O", 0.1629, 0.8169, 0.6337], ["O", 0.4935, 0.5137, 0.9619], ["O", 0.159, 0.4744, 0.6829], ["O", 0.1738, 0.9753, 0.6821], ["O", 0.333, 0.175, 0.9595], ["In", 0.6659, 0.0079, 0.9477], ["O", 0.1576, 0.3434, 0.9594], ["O", 0.3261, 0.8243, 0.6843], ["O", 0.8335, 0.8344, 0.6795], ["Zn", 0.4951, 0.3216, 0.6501], ["O", 0.1998, 0.5476, 0.7939], ["O", 0.1731, 0.8451, 0.9601], ["O", 0.6794, 0.5414, 0.9158], ["O", 0.1591, 0.0544, 0.7914], ["In", 0.4806, 0.2978, 0.7105], ["Zn", 0.503, 0.9907, 0.777], ["In", 0.6786, 0.1768, 0.8248], ["O", 0.8706, 0.8937, 0.7935], ["In", 0.1792, 0.2109, 0.8294], ["In", 0.4863, 0.7808, 0.7149], ["Zn", 0.1507, 0.4526, 0.7245], ["O", 0.9962, 0.5163, 0.9588], ["O", 0.0047, 0.4865, 0.6328], ["In", 0.1627, 0.148, 0.662], ["Zn", 0.9888, 0.6444, 0.761], ["O", 0.9998, 0.1926, 0.9076], ["O", 0.6554, 0.7605, 0.7297], ["Zn", 0.4994, 0.7945, 0.8167], ["Zn", 0.8219, 0.5048, 0.9406], ["O", 0.5266, 0.0382, 0.8574], ["O", 0.8389, 0.1835, 0.9619], ["O", 0.9766, 0.6284, 0.6802], ["O", 0.6675, 0.3513, 0.9611], ["In", 0.2766, 0.9303, 0.7187], ["O", 0.6727, 0.8353, 0.9614], ["In", 0.3733, 0.5057, 0.7725], ["O", 0.6952, 0.8626, 0.858], ["O", 0.8681, 0.7005, 0.8529], ["Zn", 0.6584, 0.6725, 0.9426]]}, "definitions": "The barrier for holes is the channel's valence edge less the insulator's, and that for electrons is the insulator's conduction edge less the channel's. By our own rule, the glass's valence edge passes over one filled level for every 20 anions, which in oxides usually puts it 0.2 to 0.7 eV under the highest, and with nitrogen can put it further. Its conduction edge passes over up to as many empty levels that are spread over fewer than ten atoms.", "run_times": ["r²SCAN and HSE06 on the channel's crystal (4 atoms): 11 s on 16 vCPUs (Intel Xeon).", "melt, quench and vibrations of the glass with PET-MAD, 6 runs (122 atoms): 1,154 to 4,194 s each on 4 vCPUs (AMD EPYC, Intel Xeon).", "r²SCAN relaxation of the glass in the DFT code, 6 runs (122 atoms): 116 to 1,095 s each on 16 vCPUs (AMD EPYC, Intel Xeon).", "levels of the glass in the DFT code, once with HSE06 and twice with dielectric-dependent PBE0, 6 runs (122 atoms): 378 to 1,961 s each on 16 vCPUs (AMD EPYC, Intel Xeon).", "melt and quench of the insulator on the channel with PET-MAD, 10 runs (308 atoms): 1,093 to 2,309 s each on 16 vCPUs (AMD EPYC, Intel Xeon).", "r²SCAN relaxation of the stack in the DFT code, 10 runs (398 atoms): 388 to 979 s each on 16 vCPUs (AMD EPYC, Intel Xeon)."]}